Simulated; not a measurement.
{"formula": "BaYS2F", "space_group": "P4/mmm", "property": "dielectric response", "method": {"name": "r²SCAN perturbation theory for the field, and r²SCAN+rVV10 finite displacements for the vibrations, at 0 K", "program": "dft", "known_error": "In our tests against measurements, in r²SCAN, electronic permittivities of main-group and closed-shell compounds were typically 4% too high (65 crystals)."}, "notes": ["The indices and the reflectance, at normal incidence, hold well below the gap and above the vibrations, and the polarisability is by Clausius and Mossotti's relation. A single permittivity is a mean over directions, and the single index and the reflectance follow from the mean electronic permittivity. The principal indices are listed lowest first, and the birefringence is their spread.", "Tensors have x along a and y in the plane of a and b, and a Born tensor is that of the atom at its site's listed position, with a row for each direction of the field.", "The listed frequencies are harmonic, at Γ and transverse, with each degenerate set given once. Stability away from Γ wasn't calculated.", "The remaining notes are on the crystal's structure and ground state.", "The gap in r²SCAN+rVV10 is typically 20 to 30% too narrow, by our tests."], "caution": "Some of these results are doubtful; see the notes after them.", "structure": {"cell": {"a": 5.328, "c": 4.324}, "sites": [["Ba", "1a", 0, 0, 0], ["Y", "1d", 0.5, 0.5, 0.5], ["S", "2e", 0, 0.5, 0.5], ["F", "1c", 0.5, 0.5, 0]], "relaxed_in": "r²SCAN+rVV10", "starting_structure": "a calculated one from the Alexandria database"}, "values": {"static_permittivity": null, "electronic_permittivity": 4.53, "ionic_permittivity": null, "refractive_index": 2.13, "principal_refractive_indices": [1.96, 2.207, 2.207], "birefringence": 0.247, "reflectance_below_the_gap": 0.13, "electronic_polarisability_Å3_per_formula_unit": 15.8, "static_permittivity_tensor": null, "electronic_permittivity_tensor": [[4.87, 0, 0], [0, 4.87, 0], [0, 0, 3.84]], "born_charges_e": [{"site": "Ba", "mean": 2.71, "tensor": [[2.59, 0, 0], [0, 2.59, 0], [0, 0, 2.95]]}, {"site": "Y", "mean": 4.04, "tensor": [[4.48, 0, 0], [0, 4.48, 0], [0, 0, 3.18]]}, {"site": "S", "mean": -2.57, "tensor": [[-3.55, 0, 0], [0, -2.45, 0], [0, 0, -1.7]]}, {"site": "F", "mean": -1.62, "tensor": [[-1.07, 0, 0], [0, -1.07, 0], [0, 0, -2.72]]}], "infrared_active_frequencies_cm-1": [33, 65, 106, 120, 137, 328, 464], "permittivity_that_each_adds": null, "other_optical_frequencies_cm-1": [77], "highest_polar_longitudinal_frequency_cm-1": 518}, "ground_state": {"method": "r²SCAN+rVV10", "program": "dft", "energy_above_hull_meV_per_atom": 48, "magnetic_order": "none"}, "notes_on_the_results": {"notes": ["The static permittivity is too unsure to count as a result. It rests on a polar vibration so soft, at 33 cm⁻¹, that a small error in the forces would change it by more than a fifth. As calculated, the static permittivity would be 57.7 in the plane of a and b and 21.2 along c, with a mean of 45.5. The polar vibrations' mean frequency, weighted by what each adds and taken over inverse squares, is only roughly 39 cm⁻¹.", "The lowest optical vibration's kinetic energy is 49% F and 38% Ba, and the highest one's 86% F and 13% Y.", "The structure's symmetry forbids piezoelectricity."]}, "run_times": {"this_property": ["r²SCAN+rVV10 finite-difference Γ-point phonons with their ground state (5 atoms, 175 k-points): 16 s on 16 vCPUs (AMD EPYC).", "r²SCAN DFPT permittivity and Born charges with their ground state (5 atoms, 175 k-points, further k-points of its own for the field's response): 17 s on 4 vCPUs (AMD EPYC).", "Together these used 5.4 vCPU-minutes."]}}